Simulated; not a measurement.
{"formula": "Na3Sn2ClF6", "space_group": "R-3c", "property": "point defect", "of": {"defect": "interstitial F"}, "method": {"name": "r²SCAN supercell at one k-point, searched from several starting structures in PBEsol, corrected for its size, and set against HSE06's band edges", "program": "VASP 6.6.1, with our DFT code for the band edges and the permittivity, and pydefect 0.10.1 for the correction"}, "notes": ["Charges from +3 to −1 were calculated, in a supercell of 72 atoms whose images lie 9.9 Å apart. There, at one mean-value k-point, away from Γ, VASP relaxed 16 defect structures with PBEsol, and then, with r²SCAN, the best at each charge that the defect held. A relaxation stops, often at its first step in the second functional, once it is predicted to gain under 4 meV more in the first or 8 meV in the second, and that gain is counted. One that runs out of steps may have up to 50 meV left. The size correction (after Kumagai and Oba) uses a static permittivity of 6.1 to 13.3 by axis.", "The band edges are HSE06's, by our DFT code, 4.2 eV apart. Aligned by the mean electrostatic potential, HSE06's valence-band top lies 0.42 eV below r²SCAN's, and its conduction-band bottom 0.16 eV above r²SCAN's, whose gap is 3.65 eV with the supercell's settings. These values leave out spin–orbit coupling, which narrows the ground state's gap by 0.02 eV. Unless it is said below, a deep level stays put while those edges move, so its depth changes by that edge's shift.", "Each charge's spin was chosen at a k-point that splits degenerate levels, and in PBEsol unless another came close there, so a higher one may be the true one. Only its likeliest places were calculated, so a lower one may have been missed. Only the nearest neighbours are listed, so longer bonds may be left out.", "The remaining notes are on the crystal's structure and ground state.", "The gap of a halide in r²SCAN is typically 25 to 35% too narrow, by our tests."], "caution": "Some of these results are doubtful; see the notes after them.", "structure": {"cell": {"a": 5.722, "c": 42.993}, "sites": [["Na", "6b", 0, 0, 0], ["Na", "12c", 0, 0, 0.1844], ["Sn", "12c", 0, 0, 0.1081], ["Cl", "6a", 0, 0, 0.25], ["F", "36f", 0.0434, 0.418, 0.3069]], "relaxed_in": "r²SCAN", "starting_structure": "a calculated one from the Materials Cloud three-dimensional crystals database, as copied in the data set Massive Atomic Diversity"}, "values": {"stable_charges": null, "transition_levels": null, "formation_energy_with_fermi_level_at_valence_band_top_eV": null, "formation_energy_with_fermi_level_in_mid_gap_eV": null}, "ground_state": {"method": "r²SCAN", "program": "our DFT code", "energy_above_hull_meV_per_atom": 0, "magnetic_order": "none"}, "notes_on_the_results": {"notes": ["The defect's levels aren't settled, since at a charge of +3 the whole cell rearranged. Started from the same rearrangement, the perfect supercell gains nothing that matters in PBEsol, so the rearrangement is the defect's own, and reaches too far for this cell.", "The study goes on without counting those runs of the defect, so none of the numbers below is settled. As the Fermi level rises through the gap, the defect's charge goes from +3 to +2, then +1, then −1. (+3/+2) lies 0.43 eV above the valence-band top and 3.80 eV below the conduction-band bottom. (+2/+1) lies 0.55 eV above the valence-band top and 3.68 eV below the conduction-band bottom. (+1/−1) lies 1.79 eV above the valence-band top and 2.45 eV below the conduction-band bottom. It takes more than one electron at once (negative U), and there the charge 0 lies 0.29 eV higher. A missing state could only deepen the acceptor level.", "At a charge of −1, it has 2 Sn at 2.22 Å, and one Cl atom has moved 0.8 Å away from it. At a charge of +1, it has 1 Sn at 1.95 Å, and 2 Cl atoms have moved 1.0 to 1.2 Å towards it. At a charge of +2, with one unpaired electron and 67% of the atoms' spin on one Sn and one Cl, it has 1 Sn at 1.95 Å, and 3 Cl atoms have moved 1.0 to 1.2 Å off their sites. At a charge of +3, it has 1 Sn at 1.93 Å, and 2 Cl atoms have moved 1.3 to 1.6 Å off their sites.", "Formation energy, not settled: 0.93 eV with the Fermi level in mid-gap (−1.51 eV at the valence-band top and −1.19 eV at the conduction-band bottom), under the conditions of growth that favour the defect most, with a chemical potential, counted from the element at 0 K, of −3.55 eV for F, in equilibrium with solid NaCl from the Materials Project, solid NaSn₂F₅ from the Materials Project and solid Na₂SnF₆ from the Materials Project. Under the conditions that favour it least, it costs 0.18 eV more. Where the energy is below zero, the defect would form until it had moved the Fermi level.", "At a charge of 0 the defect can capture an electron from the conduction-band bottom, which frees 2.74 eV. Its luminescence isn't settled, since its levels aren't, so these numbers are only for information. The atoms then move, by 8.6 amu^½ Å in mass-weighted distance, and give 1.58 eV to phonons, so the emission peaks at 1.16 eV. Of that relaxation, 0.47 eV is the correction for the cell's size, mostly for the ions' polarisation beyond it. The motion and its forces are only those within the cell. By the forces that set off that motion, the phonons' mean energy is 43 meV, and so the Huang–Rhys factor is 36. That makes the band 0.61 eV wide at half its height in the cold, and 0.74 eV at 300 K. The two states' parabolas cross 0.21 eV up, which is the classical barrier to capture without light. Any error in HSE06's gap passes into these energies. This capture is at the level (0/−1), 1.49 eV above the valence-band top and 2.74 eV below the conduction-band bottom. That isn't among the levels above, since the state at a charge of 0 misses being stable by 0.29 eV where it comes nearest. In that state, with one unpaired electron and 44% of the atoms' spin on one Sn, it has 2 Sn at 2.06 to 2.44 Å, and 2 Cl atoms have moved 0.8 Å off their sites.", "At a charge of +3 and +1 at least one starting structure didn't settle, or rearranged the whole cell, and is left out.", "These further numbers aren't settled. Another state at a charge of +3 isn't counted, since the whole cell rearranged. If it is counted, then by r²SCAN's own states, at +3, +2, +1, 0 and −1, (+3/+1) lies 1.31 eV above the valence-band top."], "on_the_method": {"known_error": "This sort of defect wasn't checked systematically, but donors' levels deeper than 0.1 eV were 0.4 eV from measured ones on average, and anion vacancies' 0.6 eV; formation energies were 0.5 eV off for Schottky and Frenkel pairs, nearly all in halides, and a like calculation of neutral oxygen vacancies was 0.8 eV off."}}, "run_times": {"this_property": ["Our DFT code, r²SCAN single point (24 atoms, 32 k-points): 11 s on 4 vCPUs (AMD EPYC).", "Our DFT code, HSE06 single point with band energies (24 atoms, 16 k-points, bands at 2 k-points): 75 s on 16 vCPUs (AMD EPYC).", "Our DFT code, r²SCAN single point with band energies (24 atoms, 50 k-points, bands at 4 k-points): 13 s on 4 vCPUs (AMD EPYC).", "Our DFT code, r²SCAN DFPT Γ-point phonons, permittivity and Born charges with their ground state (24 atoms, 32 k-points, further k-points of its own for the field's response): 70 s on 16 vCPUs (AMD EPYC).", "pydefect, finite-size charge corrections, 24 runs: 2 to 5 s each on 4 vCPUs, summing to 68 s.", "Its runs, timed or not, include those on the perfect crystal, and any on an element, but not those behind its hull of competing phases."]}}